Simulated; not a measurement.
{"formula": "BiGaTeCl4", "space_group": "I-4", "property": "core-level binding energy in X-ray photoemission", "of": {"line": "Te 3d5/2"}, "method": {"name": "HSE06 without the valence electrons' spin–orbit coupling, with a core electron taken out of one atom in a supercell of 28 atoms, and the valence electrons relaxed (ΔSCF)", "program": "dft", "known_error": "In our tests without moments, this calculation in HSE06 put 15 measured lines of elements past Ti too low by 0.4 to 2.8 eV, so only differences between one element's crystals should be set against measurements."}, "notes": ["The hole leaves the supercell charged. The DFT code adds 0.52 eV for its periodic images, with the electrons' permittivity of 4.1 to 4.2 that it gives in r²SCAN.", "Counted from the valence band's top, an energy tells as much of that top as of the atom's charge, and a spectrum that is counted from the Fermi level would lie higher.", "The energies are the calculation's own, with no measured line to set their scale. In the supercell, the DFT code's search for a lower state of the electrons was off. Satellites, vibrations and surfaces are left out.", "The remaining notes are on the crystal's structure and ground state.", "Without spin–orbit coupling, the gap in r²SCAN+rVV10 of a compound of Pb, Bi or Po can be far wider than the real one, as it is in PbTe and Bi₂Te₃.", "With spin–orbit coupling a gap in r²SCAN+rVV10 is usually too narrow, so it needn't be nearer the real one than the gap without."], "caution": "The crystal's structure or ground state is in some doubt; see the notes after the results.", "structure": {"cell": {"a": 12.229, "c": 11.464}, "sites": [["Bi", "8g", 0.0579, 0.165, 0.1243], ["Ga", "8g", 0.0722, 0.3007, 0.4581], ["Te", "8g", 0.0553, 0.1582, 0.8611], ["Cl", "8g", 0.0483, 0.1348, 0.3869], ["Cl", "8g", 0.0805, 0.6307, 0.5168], ["Cl", "8g", 0.1111, 0.6488, 0.1877], ["Cl", "8g", 0.1862, 0.2949, 0.6054]], "relaxed_in": "r²SCAN+rVV10", "starting_structure": "a guess, made by putting other elements into another crystal's structure, and relaxing or resizing it with learned potentials"}, "values": {"binding_energy_from_the_valence_band_top_eV": 568.37, "counted_from": "the valence band's top"}, "ground_state": {"method": "r²SCAN+rVV10", "program": "dft", "energy_above_hull_meV_per_atom": 0, "magnetic_order": "none"}, "notes_on_the_results": {"notes": ["The same calculation in plain r²SCAN gives 571.30 eV. Part of that difference is the core's own, and alike in all of the element's crystals.", "The remaining notes are on the crystal's structure and ground state.", "The ground state's band edges weren't searched for again with spin–orbit coupling, so its gap with that may be too wide."]}, "run_times": {"this_property": ["HSE06 single point (28 atoms, 4 k-points): 49 s on 16 vCPUs (Intel Xeon).", "r²SCAN DFPT permittivity and Born charges with their ground state (28 atoms, 3×3×3 k-mesh, further k-points of its own for the field's response): 85 s on 16 vCPUs (Intel Xeon).", "pydefect, image-charge correction: 2 s on 4 vCPUs (AMD EPYC).", "HSE06 ΔSCF core-level binding energy from a ground state and a spin-polarised core-hole run (28 atoms, 4 k-points): 9.9 min on 16 vCPUs (Intel Xeon).", "r²SCAN+rVV10 single point (28 atoms, 4 k-points): 24 s on 4 vCPUs (Intel Xeon).", "r²SCAN single point (28 atoms, 4 k-points): 12 s on 4 vCPUs (Intel Xeon).", "r²SCAN ΔSCF core-level binding energy from a ground state and a spin-polarised core-hole run (28 atoms, 4 k-points): 50 s on 16 vCPUs (Intel Xeon).", "Together these used 3.5 vCPU-hours."]}}